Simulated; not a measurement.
{"formula": "LiCaCrF6", "space_group": "P-31c", "property": "effective masses", "method": {"name": "r²SCAN+U without spin–orbit coupling or phonons, as the bare bands' conductivity masses, averaged over each edge's carriers at 300 K", "program": "The DFT code and BoltzTraP2 26.3.1"}, "notes": ["A carrier's mass is the harmonic mean over directions.", "The distance to the next band is the least at one k-point, among the states within 0.1 eV of the edge.", "A density-of-states mass is that of one band with both spins which would hold as many carriers.", "The moments are held in their order, which a real crystal may have lost at 300 K. Another order, even of nearly the same energy, can halve or double a heavy mass.", "These masses can depend strongly on the U, and with the same U two codes differed by a quarter in one of our tests. Real carriers in such a crystal may hop as small polarons, which are left out.", "Coordinates of k are in the reciprocal axes of the conventional cell.", "The remaining notes are on the crystal's structure and ground state.", "In our tests on five chlorides and bromides, the gap in r²SCAN with a U was up to 1.5 eV too narrow. We have tested no fluoride, whose gap may be several eV too narrow.", "r²SCAN+U can choose the wrong magnetic order, or give one to a crystal that really has none."], "caution": "Some of these results are doubtful; see the notes after them.", "structure": {"cell": {"a": 5.085, "c": 9.791}, "sites": [["Li", "2c", "1/3", "2/3", 0.25], ["Ca", "2b", 0, 0, 0], ["Cr", "2d", "2/3", "1/3", 0.25], ["F", "12i", 0.0147, 0.3633, 0.6404]], "relaxed_in": "r²SCAN+U (U = 1 eV on Cr)", "starting_structure": "a calculated one from the Materials Project"}, "values": {"electron_mass_mₑ": 24, "electron_masses_by_direction_mₑ": {"in the ab plane": 22, "along c": 28}, "electron_density_of_states_mass_mₑ": 20, "effective_density_of_conduction_states_at_300_K_per_cm3": 2.2e+21, "conduction_bottom_at": "near k = (0.25, 0.21, 0.33)", "distance_to_the_next_conduction_band_of_its_spin_eV": 0.0, "distance_to_the_conduction_bottom_of_the_other_spin_eV": 0.81, "hole_mass_mₑ": 34, "hole_masses_by_direction_mₑ": {"in the ab plane": 39, "along c": 28}, "hole_density_of_states_mass_mₑ": 28, "effective_density_of_valence_states_at_300_K_per_cm3": 3.7e+21, "valence_top_at": "near k = (0.5, 0, 0.3)", "distance_to_the_next_valence_band_of_its_spin_eV": 0.0, "distance_to_the_valence_top_of_the_other_spin_eV": 2.32}, "ground_state": {"method": "r²SCAN+U", "program": "dft", "energy_above_hull_meV_per_atom": 0, "magnetic_order": "ferromagnetic", "kind_of_order_is_decided_in_this_method": false}, "notes_on_the_results": {"notes": ["The interpolation failed our checks on a uniform k-mesh of 320 points, so these masses are from one of 726, with any finer points near the band edges.", "The remaining notes are on the crystal's structure and ground state.", "The magnetic order is undecided, since the lowest states are too close to rank with confidence.", "The gap depends on the order: in r²SCAN+U and on the same k-points, another state, with opposed spins and no net moment, has a gap that is 0.06 eV wider."], "on_the_method": {"known_error": "We have no test on magnets or on bands as narrow as its electrons' and holes', whose masses depend strongly on the functional and the U, and whose real carriers often hop as small polarons."}}, "run_times": {"this_property": ["r²SCAN+U single point with band energies, 11 runs (18 atoms, 256 k-points, spin-polarised): from 8 s (bands at 2 k-points) to 51 s (bands at 320 k-points) on 16 vCPUs (AMD EPYC), summing to 4.8 min.", "BoltzTraP2, band interpolation and Boltzmann transport, 2 runs (18 atoms, 10 bands): 7 s (51 irreducible k-points) and 14 s (891 irreducible k-points) on 4 vCPUs (AMD EPYC).", "Together these used 79 vCPU-minutes."]}}